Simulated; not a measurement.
{"formula": "HgIn4Te3", "space_group": "P2/c", "property": "phonon spectrum", "method": {"name": "harmonic phonons by finite displacements in r²SCAN+rVV10", "program": "The DFT code for the forces and phonopy 4.13 for the interpolation, with our own scripts for the force constants and sums", "known_error": "In our tests on crystals that r²SCAN makes metals without moments, the entropy at 298 K was typically 2% from the measured one and at worst 13% too low (13 crystals), the highest optical frequency at Γ, without any longitudinal shift, typically 4% and at worst 14% (14), and the zone's boundary wasn't tested."}, "notes": ["The force constants are from frozen waves at 8 distinct wavevectors, on a superlattice that is at least 14 Å across. The softest waves were calculated again with more k-points.", "The electrons are smeared by 0.15 eV, which weakens any anomaly that comes from the Fermi surface.", "The sums over the modes are given whether or not the crystal survives to each temperature, and leave out anharmonicity, thermal expansion and the electrons' part.", "The k-points can move a metal's low modes far: in our tests a denser mesh raised one by half in one metal, and made a large imaginary one real in another.", "An instability that the Fermi surface causes between the calculated wavevectors could be missed, as could a weak one to a uniform strain.", "The Debye temperature is that of a Debye spectrum with the same mean frequency, and can lie far from the usual one, which rests on the sound waves.", "The dispersion's lines are in the reciprocal axes of the conventional cell, and run from Γ up to the wave that doubles the primitive cell. A point with * is interpolated, which is least sure for the lowest branches, and can make a real mode imaginary.", "Wavevectors q are in the reciprocal axes of the conventional cell.", "The values leave out spin–orbit coupling."], "structure": {"cell": {"a": 7.596, "b": 8.728, "c": 7.469, "beta": 109.14}, "sites": [["Hg", "2e", 0, 0.1294, 0.25], ["In", "4g", 0.2427, 0.1171, 0.9996], ["In", "4g", 0.2439, 0.3726, 0.4943], ["Te", "2e", 0, 0.6278, 0.25], ["Te", "2f", 0.5, 0.374, 0.25], ["Te", "2f", 0.5, 0.8676, 0.25]], "relaxed_in": "r²SCAN+rVV10", "starting_structure": "a calculated one from the Alexandria database"}, "values": {"has_imaginary_modes": false, "highest_frequency_cm-1": 121, "optical_frequencies_at_gamma_cm-1": [26, 27, 33, 33, 39, 40, 40, 41, 49, 58, 59, 65, 70, 71, 72, 75, 75, 78, 78, 80, 81, 82, 83, 84, 86, 88, 90, 92, 94, 94, 96, 97, 97, 98, 99, 102, 104, 105, 105, 105, 106, 107, 115, 118, 120], "frequencies_at_zone_boundary_cm-1": {"q = (1/2, 1/2, 0)": [13, 28, 28, 31, 34, 35, 40, 42, 42, 45, 47, 48, 56, 58, 62, 65, 68, 70, 71, 74, 78, 79, 80, 81, 85, 86, 87, 90, 91, 92, 92, 94, 94, 95, 96, 101, 102, 103, 104, 105, 105, 105, 107, 110, 112, 113, 115, 116], "q = (0, 1/2, 0)": [16, 22, 35, 37, 39, 41, 42, 44, 45, 48, 50, 51, 52, 52, 53, 55, 58, 62, 66, 69, 69, 77, 78, 79, 82, 89, 90, 91, 92, 92, 92, 93, 93, 95, 96, 99, 100, 101, 104, 104, 110, 111, 111, 111, 114, 116, 118, 120], "q = (1/2, 0, 1/2)": [21, 21, 24, 24, 28, 28, 29, 29, 39, 39, 43, 43, 62, 62, 67, 67, 72, 72, 75, 75, 76, 76, 80, 80, 83, 83, 88, 88, 88, 88, 93, 93, 95, 95, 98, 98, 99, 99, 100, 100, 103, 103, 108, 108, 114, 114, 117, 117], "q = (0, 1/2, 1/2)": [22, 22, 29, 29, 34, 34, 41, 41, 45, 45, 48, 48, 54, 54, 63, 63, 68, 68, 73, 73, 78, 78, 81, 81, 87, 87, 88, 88, 89, 89, 92, 92, 97, 97, 99, 99, 101, 101, 103, 103, 105, 105, 108, 108, 113, 113, 114, 114], "q = (1/2, 1/2, 1/2)": [28, 28, 36, 36, 38, 38, 43, 43, 44, 44, 48, 48, 53, 53, 54, 54, 60, 60, 67, 67, 71, 71, 81, 81, 83, 83, 90, 90, 91, 91, 92, 92, 95, 95, 97, 97, 100, 100, 106, 106, 108, 108, 111, 111, 112, 112, 118, 118], "q = (0, 0, 1/2)": [36, 36, 40, 40, 41, 41, 43, 43, 47, 47, 52, 52, 53, 53, 54, 54, 56, 56, 61, 61, 69, 69, 73, 73, 82, 82, 90, 90, 91, 91, 93, 93, 97, 97, 100, 100, 104, 104, 104, 104, 110, 110, 112, 112, 114, 114, 119, 119], "q = (1/2, 0, 0)": [36, 36, 38, 40, 42, 42, 43, 44, 44, 45, 46, 48, 53, 53, 54, 57, 58, 59, 60, 61, 67, 69, 69, 75, 81, 82, 87, 90, 91, 91, 93, 94, 95, 98, 100, 101, 103, 103, 104, 104, 109, 112, 112, 114, 114, 115, 117, 121]}, "dispersion_cm-1": {"(ζ, 0, 0)": {"ζ = 0": [0, 0, 0, 26, 27, 33, 33, 39, 40, 40, 41, 49, 58, 59, 65, 70, 71, 72, 75, 75, 78, 78, 80, 81, 82, 83, 84, 86, 88, 90, 92, 94, 95, 96, 97, 97, 98, 99, 102, 104, 105, 105, 105, 106, 107, 115, 119, 120], "ζ = 1/4*": [21, 21, 29, 32, 33, 37, 39, 40, 40, 45, 46, 52, 53, 54, 56, 59, 63, 69, 70, 71, 75, 76, 79, 80, 81, 83, 85, 87, 87, 90, 90, 92, 95, 97, 98, 100, 102, 103, 103, 104, 107, 108, 108, 110, 112, 117, 118, 120], "ζ = 1/2": [36, 36, 38, 40, 42, 42, 43, 44, 44, 45, 46, 48, 53, 53, 54, 57, 58, 59, 60, 61, 67, 69, 69, 75, 81, 82, 87, 90, 91, 91, 93, 94, 95, 98, 100, 101, 103, 103, 104, 104, 109, 112, 112, 114, 114, 115, 117, 121]}, "(0, ζ, 0)": {"ζ = 0": [0, 0, 0, 26, 27, 33, 33, 39, 40, 40, 41, 49, 58, 59, 65, 70, 71, 72, 75, 75, 78, 78, 80, 81, 82, 83, 84, 86, 88, 90, 92, 94, 95, 96, 97, 97, 98, 99, 102, 104, 105, 105, 105, 106, 107, 115, 119, 120], "ζ = 1/4*": [9, 20, 25, 28, 31, 35, 37, 42, 44, 44, 48, 49, 50, 53, 62, 62, 66, 70, 72, 73, 75, 77, 80, 80, 85, 85, 85, 87, 89, 90, 92, 93, 95, 96, 98, 99, 100, 101, 102, 103, 106, 108, 108, 109, 111, 117, 118, 120], "ζ = 1/2": [16, 22, 35, 37, 39, 41, 42, 44, 45, 48, 50, 51, 52, 52, 53, 55, 58, 62, 66, 69, 69, 77, 78, 79, 82, 89, 90, 91, 92, 92, 92, 93, 93, 95, 96, 99, 100, 101, 104, 104, 110, 111, 111, 111, 114, 116, 118, 120]}, "(0, 0, ζ)": {"ζ = 0": [0, 0, 0, 26, 27, 33, 33, 39, 40, 40, 41, 49, 58, 59, 65, 70, 71, 72, 75, 75, 78, 78, 80, 81, 82, 83, 84, 86, 88, 90, 92, 94, 95, 96, 97, 97, 98, 99, 102, 104, 105, 105, 105, 106, 107, 115, 119, 120], "ζ = 1/4*": [20, 22, 27, 32, 33, 37, 38, 41, 44, 46, 48, 51, 53, 53, 58, 59, 63, 64, 69, 72, 75, 75, 79, 80, 84, 85, 87, 87, 88, 90, 91, 92, 93, 97, 98, 100, 100, 102, 102, 105, 106, 107, 109, 110, 111, 117, 118, 119], "ζ = 1/2": [36, 36, 40, 40, 41, 41, 43, 43, 47, 47, 52, 52, 53, 53, 54, 54, 56, 56, 61, 61, 69, 69, 73, 73, 82, 82, 90, 90, 91, 91, 93, 93, 97, 97, 100, 100, 104, 104, 104, 104, 110, 110, 112, 112, 114, 114, 119, 119]}}, "density_of_states": {"bin_width_cm-1": 10, "percent_of_modes": [0, 1, 4, 9, 9, 8, 8, 8, 12, 16, 13, 11, 0]}, "mean_frequency_cm-1": 76, "mean_frequency_by_element_cm-1": {"Hg": 57, "In": 75, "Te": 83}, "debye_temperature_of_the_mean_frequency_K": 146, "widest_gap_cm-1": 0, "zero_point_energy_meV_per_atom": 14.1, "vibrational_free_energy_meV_per_atom": {"50 K": 12, "100 K": 1, "200 K": -35, "298 K": -84, "600 K": -278, "1000 K": -595}, "vibrational_entropy_J_per_K_mol_atoms": {"50 K": 12.4, "100 K": 26.3, "200 K": 42.6, "298 K": 52.3, "600 K": 69.7, "1000 K": 82.4}, "isochoric_heat_capacity_J_per_K_mol_atoms": {"50 K": 16.8, "100 K": 22.4, "200 K": 24.3, "298 K": 24.6, "600 K": 24.9, "1000 K": 24.9}, "isochoric_specific_heat_at_298_K_J_per_g_K": 0.189, "mean_on_site_force_constant_N_per_m": {"Hg": 46, "In": 44, "Te": 57}, "rms_displacement_along_one_axis_at_298_K_Å": {"Hg": 0.15, "In": 0.151, "Te": 0.129}, "rms_displacement_along_one_axis_at_0_K_Å": {"Hg": 0.043, "In": 0.049, "Te": 0.043}, "rms_displacement_by_axis_at_298_K_Å": {"Hg": {"a": 0.142, "b": 0.15, "c": 0.157}, "In": {"a": 0.148, "b": 0.154, "c": 0.15}, "Te": {"a": 0.131, "b": 0.13, "c": 0.127}}}, "ground_state": {"method": "r²SCAN+rVV10", "program": "dft", "energy_above_hull_meV_per_atom": 42, "magnetic_order": "none"}, "notes_on_the_results": {"notes": ["The zone's boundary is listed only where a wave doubles the cell. The softest mode there has 52% of its kinetic energy on In and 44% on Te. Te moves furthest.", "The spectrum has no gap wider than 6 cm⁻¹."]}, "run_times": {"this_property": ["r²SCAN+rVV10 single point, 154 runs: from 21 s (16 atoms, 128 k-points) to 5.6 min (32 atoms, 64 k-points) on 16 vCPUs, summing to 4.6 h.", "phonopy, phonon spectrum and thermal properties from given force constants (16 atoms): 2 s on 4 vCPUs (AMD EPYC).", "phonopy, phonon density of states from given force constants (16 atoms): 3 s on 4 vCPUs (AMD EPYC).", "phonopy, phonon dispersion from given force constants (16 atoms): 1 s on 4 vCPUs (AMD EPYC).", "Together these used 74 vCPU-hours."]}}